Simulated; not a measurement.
{"formula": "Er2SiO5", "space_group": "P2_1/c", "property": "band gap under pressure", "method": {"name": "r²SCAN, from cells of slightly less and more volume with the shape and atoms relaxed, at 0 K", "program": "our DFT code", "known_error": "In our tests of r²SCAN on nine mostly stiff crystals without moments, the gap's dE/d ln V was on average 1.0 eV from the measured one and its dE/dP 7 meV per GPa, though a soft crystal's error per GPa can be many times that; none of those tests used our PAW files with 4f in the core."}, "notes": ["With 4f held in the core, the band edges are those of the other electrons, and the real crystal may have a 4f level between them.", "The remaining notes are on the crystal's structure and ground state.", "A real form can lie above another if it is made at high pressure or temperature. DFT can also misrank two forms, as r²SCAN puts rutile above anatase, and hcp Co above bcc.", "Er is calculated as trivalent, with its 4f electrons held in the core, so their moment and levels are left out. Its PAW file is pslibrary's, regenerated with an added f projector that was set by agreement with VASP.", "The gap in r²SCAN is usually too narrow, but the 4f levels that are left out, above all Pr's and Tb's, can really lie inside a wide gap, and make the real one narrower still."], "values": {"gap_slope_with_pressure_meV_per_GPa": 28.0, "gap_slope_with_log_volume_eV": -3.91, "least_direct_gap_slope_with_log_volume_eV": -3.27, "hydrostatic_bulk_modulus_GPa": 139}, "structure": {"cell": {"a": 8.989, "b": 6.757, "c": 6.625, "beta": 105.17}, "sites": [["Er", "4e", 0.0292, 0.1242, 0.2318], ["Er", "4e", 0.371, 0.1389, 0.0495], ["Si", "4e", 0.2992, 0.5905, 0.0224], ["O", "4e", 0.1131, 0.1187, 0.9365], ["O", "4e", 0.114, 0.6371, 0.9894], ["O", "4e", 0.2905, 0.0704, 0.3314], ["O", "4e", 0.3734, 0.0536, 0.7189], ["O", "4e", 0.3953, 0.7124, 0.5151]], "relaxed_in": "r²SCAN", "starting_structure": "a measured one from the Crystallography Open Database"}, "ground_state": {"method": "r²SCAN", "program": "our DFT code", "energy_above_hull_meV_per_atom": 14, "band_gap_eV": 5.46, "magnetic_order_without_4f_moments": "none"}, "notes_on_the_results": {"notes": ["With 2% less and more volume (steps of 0.02 in ln V), and the shape and atoms relaxed, the pressure changes by +3.20 and −2.38 GPa, which is a bulk modulus of 139 GPa. Each 1% of volume changes a by 0.44%, b by 0.09% and c by 0.34%, and the angles too.", "The r²SCAN gap changes by +78 meV when squeezed and by −79 meV when stretched, so dE/d ln V is −3.91 eV and dE/dP is 28.0 meV per GPa.", "The least direct gap changes by +67 meV when squeezed and by −63 meV when stretched, so its dE/d ln V is −3.27 eV and its dE/dP is 23.4 meV per GPa.", "The remaining notes are on the crystal's structure and ground state.", "The crystal lies 14 meV per atom above another structure of this formula, one from the Materials Project in space group C2/c."]}, "run_times": {"this_property": ["Our DFT code, r²SCAN relaxation in a fixed cell, 9 runs (32 atoms, 96 k-points): from 24 s (3 steps) to 63 s (5 steps) on 16 vCPUs, summing to 6.0 min.", "Our DFT code, r²SCAN single point with band energies, 3 runs (32 atoms, 24 k-points, bands at 57 k-points): 10 to 26 s each on 16 vCPUs, summing to 53 s.", "Together these used 1.8 vCPU-hours."]}}